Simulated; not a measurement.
{"formula": "Sc11Pt4Al9", "space_group": "Cmmm", "property": "orbital make-up of the electronic states", "method": {"name": "r²SCAN, with Löwdin's projections of the states", "program": "our DFT code", "known_error": "In our tests on 61 crystals, our DFT code and VASP agreed within 0.05 eV on a centre and 1 point on a share nine times in ten, but another choice of orbitals often changes a share by 10 to 60% of itself, and typically moves a centre by 0.1 eV, or by 0.3 for an early metal's d and 0.7 for a metal's p."}, "notes": ["Our DFT code projects the states on free atoms' orbitals, made orthogonal by Löwdin's method, and our own script averages over energy, so counts and shares are approximate.", "A shell's centre is the mean energy of the middle 80% of its filled states, over all its element's atoms, and its marks are the means around their 10% and 90% points. Its count includes its share of the bonds, so a formally empty shell has one too.", "Energies are from the Fermi level, and states are counted down to −12 eV, or −17 for Sc 3d and Al 3p. A shell may have gaps between its marks, so its centre is a mean and needn't be a level. Weight in a distant band can pull a mark far out, and the centre too.", "Densities of states are of both spins, and are converged to about 5%, except beside narrow peaks and in dips. Those at the Fermi level are averaged over about 0.1 eV, so beside a steep edge they take in its tail.", "The rest of the states lies in shells that aren't named, such as most elements' outer s, or in no orbital, as between the atoms. Most metals' empty p shells aren't projected on, so their neighbours' counts and shares take in part of that weight.", "The d shell of Sc is wide enough to take in part of the neighbours' states, so its weight in the filled states and at the Fermi level can be too high.", "These states are calculated without spin–orbit coupling, which would split Pt 5d."], "values": {"filled_shells": {"Sc 3d": {"electrons_per_atom": 1.9, "centre_eV": -2.15, "lower_mark_eV": -5.1, "upper_mark_eV": -0.3}, "Pt 5d": {"electrons_per_atom": 8.9, "centre_eV": -4.13, "lower_mark_eV": -5.2, "upper_mark_eV": -2.7}, "Al 3p": {"electrons_per_atom": 2.5, "centre_eV": -2.59, "lower_mark_eV": -5.8, "upper_mark_eV": -0.7}}, "states_at_the_fermi_level_per_eV_per_atom": 0.43, "mean_states_per_eV_per_atom_in_ranges_from_the_fermi_level": {"−1.5 to 0 eV": 0.54, "−0.3 to 0 eV": 0.41, "0 to 0.3 eV": 0.53, "0 to 1.5 eV": 0.67}, "shares_at_the_fermi_level_percent": {"Sc 3d": 63, "Al 3p": 19, "Pt 5d": 5, "the rest": 13}, "states_at_the_fermi_level_per_eV_per_atom_of_its_element": {"Sc 3d": 0.6, "Pt 5d": 0.12, "Al 3p": 0.22}}, "structure": {"cell": {"a": 13.483, "b": 20.35, "c": 3.322}, "sites": [["Sc", "2a", 0, 0, 0], ["Sc", "4g", 0.304, 0, 0], ["Sc", "4i", 0, 0.1611, 0], ["Sc", "4i", 0, 0.3714, 0], ["Sc", "8p", 0.2352, 0.1746, 0], ["Pt", "8q", 0.1568, 0.3974, 0.5], ["Al", "2c", 0.5, 0, 0.5], ["Al", "8q", 0.1027, 0.2649, 0.5], ["Al", "8q", 0.1435, 0.071, 0.5]], "relaxed_in": "r²SCAN", "starting_structure": "a calculated one from the Alexandria database"}, "ground_state": {"method": "r²SCAN", "program": "our DFT code", "energy_above_hull_meV_per_atom": 5, "magnetic_order": "none"}, "notes_on_the_results": {"notes": ["Within 1.5 eV of the Fermi level the density of states, per eV and atom and averaged over about 0.1 eV, is highest (1.18) at the upper end of that range. Within 1.5 eV of the Fermi level it is lowest (0.41) at −0.15 eV."]}, "run_times": {"this_property": ["Our DFT code, r²SCAN single point with density of states (24 atoms, 176 k-points, 720-point k-mesh for the density of states): 76 s on 16 vCPUs (AMD EPYC)."]}}